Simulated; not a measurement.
{"fragment": "cyclo[CH2CH2CH2CH2CH2CH2CH2CH]", "formula": "C8H15", "face": "Ru(0001)", "about": "Part of a network of reactions for the thermal atomic layer deposition of Ru on itself. The slab was cut from the crystal at rev-vdW-DF2's lattice (a = 2.711, c = 4.276 Å), and is 6.4 Å thick, with its lowest 50% of atoms held. In rev-vdW-DF2's tests of this slab with Cl, CO and an adatom, a finer k-mesh than the energies' moved an energy of adsorption by up to 0.01 eV (0.5%), a wider cell (where the site was the same) by 0.01 eV (0.6%), and more held layers by 0.07 eV (3.3%), where the percentages are of those energies' mean size.", "method": "Plane-wave PAW DFT. rev-vdW-DF2 made the structures and vibrations, from starts that learned potentials proposed, and r²SCAN+rVV10, optB88-vdW and RPBE are single points on those structures. optB88-vdW is close kin to rev-vdW-DF2, so their agreement shows little, and RPBE has no dispersion, so it binds large fragments too weakly. A star marks what is adsorbed. Each fragment is alone in its cell on a clean face, where a film that grows is crowded and rough. Energies are electronic, with no zero-point energy unless they say so. The slab is Ru64, with its lowest 32 atoms held, in a cell of 1.02 nm² by 25 Å, with a dipole correction. Its k-mesh is 2×2 shifted for structures and 3×3 shifted for energies, which are extrapolated from a Gaussian smearing of 0.2 eV. Each energy had a search for lower electronic states. rev-vdW-DF2's also tested for a magnet, and the other methods have spin only where it found one. Free molecules and solids were relaxed in rev-vdW-DF2 too, in cells and meshes of their own, and each method has one cutoff for them and the slab. Atoms count as bonded within 1.22 times the sum of their covalent radii plus 0.1 Å, and hollows of different stacking aren't told apart. Wavenumbers are with the slab held still, so by the reduced mass the stretch of a bond to one of its atoms is too low, by up to about half where that atom is much the lighter.", "search": "The learned potential PET-MAD relaxed 112 starts, which were made by docking it at random sites. It then tried 96 changes to the lowest. Another learned potential relaxed 144 more starts. DFT relaxed 5 of the proposed structures.", "known_errors": ["Against 9 binding energies of H, O and small molecules on Ru, Rh and Ir, derived from measurements, the mean absolute error was 0.33 eV (29% of the mean size) in rev-vdW-DF2, 0.49 (43%) in r²SCAN+rVV10, 0.33 (29%) in optB88-vdW and 0.29 (25%) in RPBE. In rev-vdW-DF2, all of them were too strong. RPBE's error is mostly that of NH₃ and two alkanes, which it binds too weakly or not at all. In rev-vdW-DF2, 7 differences between them of over 0.2 eV (0.61 on average) were 25% off, and 100% had the right sign. So rev-vdW-DF2 missed our pass mark (0.2 eV and 25%, with differences under 50% off and 85% right in sign). Trends between faces are barely tested. No measured case had a halogen, a precursor or a large ligand, or was on Mo or a compound.", "A random 75 early fragments were searched again, about three times as hard and from another seed. In rev-vdW-DF2 that found a state over 0.1 eV lower (3% of a mean formation energy) in 6 of them, by at most 0.8 eV. The larger ones among them had had about 50 to 65 starts on PET-MAD, where later ones have 112."], "first_starts_that_became_something_else_on_PET-MAD": {"cyclo[CH2CH2CH2CH2CH2CH2CHCH]* + H*": 5}, "formation_energy_eV": {"reaction": "8 CH4(g) → cyclo[CH2CH2CH2CH2CH2CH2CH2CH]* + 8.5 H2(g)", "rev-vdW-DF2": 5.08, "r²SCAN+rVV10": 5.53, "optB88-vdW": 5.09, "RPBE": 8.18, "range": "3.10 eV, 52% of their mean size (0.45 eV without RPBE)", "signs": "agree"}, "in_rev-vdW-DF2": {"bonded": "C to 1 Ru; H to 1 Ru (×2)", "bonds_to_the_slab_Å": {"C1–Ru(s)": [2.17], "H2–Ru(s)": [1.95], "H4–Ru(s)": [1.99]}, "own_bonds_Å": {"C1–H2": 1.17, "C1–C3": 1.54, "C3–H4": 1.14, "C3–C6": 1.53, "C6–C9": 1.54, "C9–C12": 1.53, "C12–C15": 1.53, "C15–C18": 1.52, "C1–C21": 1.55, "C18–C21": 1.54}, "bader_charge_e": -0.23, "bader_charges_e": {"C1": -0.19, "C3": 0.03, "C6": 0.03, "C9": 0.05, "C12": 0.05, "C15": 0.03, "C18": 0.04, "C21": 0.04}, "work_function_eV": {"clean": 5.3, "with_it": 4.17}, "d_band_centre_of_the_bonded_atoms_when_clean_eV": -1.46, "largest_move_of_a_slab_atom_Å": 0.07, "wavenumbers_cm-1": "44 58 92 103 148 168 199 250 268 275 350 355 430 464 512 565 686 732 760 777 790 824 903 935 941 952 1003 1056 1060 1079 1080 1092 1123 1161 1181 1187 1207 1236 1248 1270 1286 1300 1306 1324 1331 1341 1350 1372 1380 1400 1401 1429 1443 1451 2190 2482 2626 2644 2752 2839 2852 2889 2916 2924 2934 2943 2947 2957 2975", "poses_and_their_eV_above_it_on_the_structures_mesh": [["C to 1 Ru; H to 1 Ru (×2)", 0.0], ["C to 1 Ru; H to 1 Ru (×2)", 0.02], ["C to 2 Ru; H to 1 Ru (×3); C to 1 Ru", 0.1], ["C to 1 Ru; H to 1 Ru (×2)", 0.15], ["C to 1 Ru; H to 1 Ru", 0.18]], "structure_Å": "C1 0.00 0.00 1.99; H2 0.42 -1.09 1.88; C3 1.20 0.70 2.65; H4 2.12 0.68 1.98; H5 1.56 0.06 3.48; C6 1.05 2.13 3.18; H7 2.07 2.50 3.38; H8 0.66 2.80 2.38; C9 0.19 2.26 4.45; H10 0.10 1.27 4.93; H11 0.71 2.90 5.18; C12 -1.21 2.85 4.23; H13 -1.80 2.74 5.16; H14 -1.11 3.93 4.05; C15 -2.01 2.27 3.06; H16 -1.47 2.52 2.11; H17 -2.97 2.82 3.00; C18 -2.32 0.78 3.05; H19 -3.02 0.61 2.19; H20 -2.93 0.52 3.94; C21 -1.19 -0.25 2.94; H22 -1.67 -1.20 2.63; H23 -0.78 -0.46 3.95; Ru(s) -0.59 0.74 0.04; Ru(s) 0.69 -1.56 0.02; Ru(s) 2.11 0.79 -0.01"}, "run_times": ["a search for a fragment's poses with the learned potential PET-MAD (87 atoms): 541 s on 16 vCPUs (AMD EPYC).", "relaxations with a learned potential, and not DFT (87 atoms): 32 s on one shared H100.", "rev-vdW-DF2 relaxation of a slab, 6 runs (64 to 87 atoms): 29 to 905 s each on 16 vCPUs (AMD EPYC, Intel Xeon).", "rev-vdW-DF2 single point on a slab, with a search for lower electronic states, 3 runs (64 to 87 atoms): 18 to 655 s each on 16 vCPUs (AMD EPYC, Intel Xeon).", "r²SCAN+rVV10 single point on a slab, with a search for lower electronic states, 2 runs (64 to 87 atoms): 115 to 158 s each on 16 vCPUs (AMD EPYC).", "optB88-vdW single point on a slab, with a search for lower electronic states, 2 runs (64 to 87 atoms): 35 to 85 s each on 16 vCPUs (AMD EPYC, Intel Xeon).", "RPBE single point on a slab, with a search for lower electronic states, 2 runs (64 to 87 atoms): 31 to 121 s each on 16 vCPUs (AMD EPYC, Intel Xeon).", "rev-vdW-DF2 force constants of an adsorbate by finite differences in the DFT code, 4 runs (87 atoms): 492 to 2,096 s each on 16 vCPUs (AMD EPYC, Intel Xeon)."]}